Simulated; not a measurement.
{"formula": "Na2GaAlSe4", "space_group": "I-4", "property": "electric field gradients and quadrupole couplings", "method": {"name": "r²SCAN+rVV10", "program": "dft", "known_error": "In our tests on 74 crystals, 83 quadrupole couplings of various elements lay typically 10% from the measured ones, and within 25% four times in five, though small ones can be far off."}, "notes": ["The gradients are for atoms at rest. Vzz is the tensor's principal value of largest size. A coupling is the size of eQVzz/h, for the isotope's tabulated quadrupole moment Q (Stone, IAEA, INDC(NDS)-0833, 2021). A site's number counts its element's sites in the structure's order.", "The remaining notes are on the crystal's structure and ground state.", "The gap in r²SCAN+rVV10 is typically 20 to 30% too narrow, by our tests."], "caution": "Some of these results are doubtful; see the notes after them.", "structure": {"cell": {"a": 6.64, "c": 9.307}, "sites": [["Na", "2a", 0, 0, 0], ["Na", "2c", 0, 0.5, 0.25], ["Ga", "2b", 0, 0, 0.5], ["Al", "2d", 0, 0.5, 0.75], ["Se", "8g", 0.1917, 0.2498, 0.6274]], "relaxed_in": "r²SCAN+rVV10", "starting_structure": "a calculated one from the Open Quantum Materials Database"}, "values": {"sites": {"Na1": {"Vzz_1e21_V_per_m2": 1.03, "asymmetry": 0.0, "isotope": "23Na", "quadrupole_coupling_size_MHz": 2.6, "highest_NQR_line_MHz": 1.3}, "Na2": {"Vzz_1e21_V_per_m2": 1.11, "asymmetry": 0.0, "isotope": "23Na", "quadrupole_coupling_size_MHz": 2.79, "highest_NQR_line_MHz": 1.39}, "Ga": {"Vzz_1e21_V_per_m2": 3.07, "asymmetry": 0.0, "isotope": "69Ga", "quadrupole_coupling_size_MHz": 12.7, "highest_NQR_line_MHz": 6.35}, "Al": {"Vzz_1e21_V_per_m2": 1.44, "asymmetry": 0.0, "Vzz_axis": "along c", "isotope": "27Al", "quadrupole_coupling_size_MHz": 5.12, "highest_NQR_line_MHz": 1.53}, "Se": {"Vzz_1e21_V_per_m2": 18.7, "asymmetry": 0.85}}}, "ground_state": {"method": "r²SCAN+rVV10", "program": "dft", "energy_above_hull_meV_per_atom": 6, "magnetic_order": "none"}, "notes_on_the_results": {"notes": ["By Löwdin's projections, Al's p orbital along the axis of Vzz holds 0.54 electrons, and the two across it 0.57 each on average. These counts move charge from anions to cations, so they compare only between sites with like neighbours, and to about 0.03 electron. In our tests an imbalance of under 0.2 electron followed the gradient poorly.", "Where the asymmetry is near 1, Vzz's sign and axis say little."]}, "run_times": {"this_property": ["r²SCAN+rVV10 single point with electric field gradients (8 atoms, 192 k-points): 51 s on 4 vCPUs (Intel Xeon).", "r²SCAN+rVV10 single point (8 atoms, 192 k-points): 38 s on 4 vCPUs (Intel Xeon).", "Together these used 5.9 vCPU-minutes."]}}